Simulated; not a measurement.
{"formula": "CaMg2MnSe4", "space_group": "I4/mmm", "property": "lattice thermal conductivity", "of": {"temperature_K": 300}, "method": {"name": "the phonons' Boltzmann equation with three-phonon, four-phonon and isotope scattering but none by spins, and wave-like tunnelling between branches, on forces from r²SCAN", "program": "The DFT code, phono3py 4.13 and FourPhonon 1.3, with our own scripts for the force constants", "known_error": "In our test of r²SCAN near 300 K on 7 crystals with such strongly damped phonons, it was typically a factor of 1.4 from the measured value, and mostly too low. None of those was a metal or a magnet, or held hydrogen."}, "notes": ["Ca and Mg are ordered here on sites with like surroundings, over which a real sample may mix them at random. The conductivity is the ordered model's. Scattering by disorder is left out, so the disordered alloy's may be several times lower, above all where it mixes unlike masses.", "The conductivity is a mean over directions, for the perfect lattice as it is at 0 K, whether or not that survives to this temperature.", "The force constants were fitted to the forces in 48 randomly displaced supercells, with Born charges found by perturbation theory with PBEsol+U, on the crystal as relaxed in that, with a U of 3.9 eV on Mn.", "The strongest bonds set the cubic forces' share, which says little of a loosely held atom.", "The carriers' medians are weighted by the heat that each mode carries, and that of the free path needn't be the product of the other two. These medians follow whichever modes still carry the heat, so more scattering can raise them.", "Branches are counted from the lowest at each wavevector.", "The phonons' mesh has 1,210 wavevectors, and a listed mode's share of the heat is that of all its equivalent wavevectors together. The modes nearest Γ also stand for the longer waves that the mesh misses, so their shares, and those of the lowest frequencies, depend on the mesh. The four-phonon rates are sampled at random, so the lifetime and share of a mode that is scattered mostly that way can be far off.", "Tunnelling between branches is in the conductivity, and is left out of the shares of the heat and of the medians.", "An element's sites are numbered in the order in which the structure lists them.", "The heat capacity and the diffusivity too are the vibrations' alone.", "Wavevectors q are in the reciprocal axes of the conventional cell.", "The remaining notes are on the crystal's structure and ground state.", "r²SCAN can choose the wrong magnetic order, or give one to a crystal that really has none."], "caution": "Some of these results are doubtful; see the notes after them.", "values": {"conductivity_W_per_m_K": 2.6, "conductivity_by_axis_W_per_m_K": {"a": 2.7, "b": 2.7, "c": 2.5}, "isotopically_pure_conductivity_W_per_m_K": 2.7, "conductivity_in_100_nm_grains_W_per_m_K": 1.8, "conductivity_by_axis_within_one_100_nm_grain_W_per_m_K": {"a": 1.9, "b": 1.9, "c": 1.7}, "frequency_below_which_heat_is_carried_in_100_nm_grains_cm-1": {"50%": 73, "90%": 174}, "percent_of_heat_by_the_lowest_three_branches_in_100_nm_grains": 53, "lattice_thermal_diffusivity_mm2_per_s": 1.5, "isochoric_heat_capacity_MJ_per_m3_K": 1.8, "heat_carriers": {"median_free_path_nm": 24, "median_speed_km_per_s": 2.7, "median_lifetime_ps": 8.0, "percent_of_heat_capacity_that_carries_half_the_heat": 0.42}, "frequency_below_which_heat_is_carried_cm-1": {"50%": 43, "90%": 156}, "percent_of_heat_by_frequency_cm-1": {"0 to 20": 22, "20 to 40": 24, "40 to 60": 15, "60 to 80": 8, "80 to 100": 6, "100 to 120": 6, "120 to 140": 6, "140 to 160": 4, "160 to 180": 3, "over 180": 5}, "percent_of_heat_by_branch": {"1": 37, "2": 23, "3": 10, "4": 1, "5": 2, "6": 2, "7 to 24": 25}, "modes_that_carry_the_most_heat": [{"branch": 2, "at": "q = (1/11, 0, 0)", "equivalent_wavevectors": 4, "frequency_cm-1": 16, "speed_km_per_s": 2.9, "lifetime_ps": 160, "percent_of_heat": 8.2}, {"branch": 1, "at": "q = (1/11, 0, 0)", "equivalent_wavevectors": 4, "frequency_cm-1": 15, "speed_km_per_s": 2.8, "lifetime_ps": 160, "percent_of_heat": 7.1}, {"branch": 1, "at": "q = (1/11, 0, 1/5)", "equivalent_wavevectors": 8, "frequency_cm-1": 23, "speed_km_per_s": 2.8, "lifetime_ps": 64, "percent_of_heat": 5.7}, {"branch": 1, "at": "q = (1/11, 1/11, 0)", "equivalent_wavevectors": 4, "frequency_cm-1": 22, "speed_km_per_s": 2.9, "lifetime_ps": 100, "percent_of_heat": 4.5}, {"branch": 1, "at": "q = (0, 0, 1/5)", "equivalent_wavevectors": 2, "frequency_cm-1": 17, "speed_km_per_s": 2.8, "lifetime_ps": 120, "percent_of_heat": 3.4}, {"branch": 2, "at": "q = (0, 0, 1/5)", "equivalent_wavevectors": 2, "frequency_cm-1": 17, "speed_km_per_s": 2.8, "lifetime_ps": 120, "percent_of_heat": 3.4}, {"branch": 1, "at": "q = (2/11, 1/11, 0)", "equivalent_wavevectors": 8, "frequency_cm-1": 35, "speed_km_per_s": 2.7, "lifetime_ps": 37, "percent_of_heat": 2.3}, {"branch": 3, "at": "q = (1/11, 0, 1/5)", "equivalent_wavevectors": 8, "frequency_cm-1": 41, "speed_km_per_s": 4.9, "lifetime_ps": 8.0, "percent_of_heat": 2.2}], "heat_capacity_weighted_anharmonic_linewidth_percent_of_frequency": 6.4, "that_linewidth_without_four_phonon_scattering_percent": 3.8, "cubic_forces_at_classical_thermal_displacements_percent_of_harmonic": 21, "four_phonon_percent_of_heat_carrying_phonons_scattering": 23, "tunnelling_percent_of_conductivity": 15}, "structure": {"cell": {"a": 5.63, "c": 11.053}, "sites": [["Ca", "2a", 0, 0, 0], ["Mg", "4d", 0, 0.5, 0.25], ["Mn", "2b", 0, 0, 0.5], ["Se", "4c", 0, 0.5, 0], ["Se", "4e", 0, 0, 0.2623]], "relaxed_in": "r²SCAN", "starting_structure": "a calculated one from the Alexandria database"}, "ground_state": {"method": "r²SCAN", "program": "dft", "energy_above_hull_meV_per_atom": 56, "magnetic_order": "antiferromagnetic"}, "notes_on_the_results": {"notes": ["The forces are those of the antiferromagnetic state that was calculated, at 0 K. Its spins then have less symmetry than the crystal, so the fit averages the force constants over their domains, and misses the harmonic forces by 1.0%. Heat that the spins carry is left out, and so is their scattering of phonons. That scattering would lower the lattice's part, above all where the spins are disordered. In our test at 300 K, MnF₂, MnO and MnTe, and NiO and Fe₂O₃ with a U, came out at 0.7 to 1.4 times their measured conductivities, but Cr₂O₃ at 3.4 times.", "The conductivity would be 41% higher without four-phonon scattering, and unchanged in the relaxation-time approximation.", "Our own correction for the longest sound waves, which phono3py's mesh samples poorly, gives 13% of the conductivity.", "The grains' walls are taken to scatter every phonon. The conductivity in grains includes 0.40 W/(m K) of tunnelling, which was calculated again with the walls' scattering added to the modes' widths. The values by axis within one grain include tunnelling.", "Tunnelling isn't calculated again for the mean values without four-phonon scattering and with one isotope of each element, but is held at 0.40 W/(m K).", "By the fitted force constants, the lowest optical mode at Γ is 68 cm⁻¹, moving the atoms mostly perpendicular to c, with 69% of its kinetic energy on Mn and 24% on Se (23% on Se2); and the lowest mode of the waves that double the cell, at the zone-boundary point q = (0, 0, 1), is 57 cm⁻¹, moving the atoms mostly perpendicular to c, with 56% of its kinetic energy on Mn, 33% on Se (33% on Se1) and 11% on Ca. A mode can be low because its atoms are heavy, so these shares needn't show which atom is held most loosely.", "At 300 K its phonons are strongly damped. Heat then also shifts their frequencies, which is left out, and can change the value by a third or more.", "A separate calculation of its harmonic spectrum, by frozen waves, found no imaginary mode at its own wavevectors.", "The remaining notes are on the crystal's structure and ground state.", "Without a U, the gap in r²SCAN of a compound with moments on an open d shell can be several times too narrow."]}, "run_times": {"this_property": ["Drawing of randomly displaced supercells: 1 s on 4 vCPUs (AMD EPYC).", "r²SCAN single point, 52 runs (spin-polarised): from 14 s (48 atoms, 4 k-points) to 2.2 min (80 atoms, 2×2×2 k-mesh) on 16 vCPUs, summing to 36 min.", "PBEsol+U single point, 2 runs (16 atoms, spin-polarised): 15 s (36 k-points) and 45 s (128 k-points) on 4 vCPUs (Intel Xeon).", "PBEsol+U relaxation (16 atoms, 36 k-points, spin-polarised, 5 steps): 10 s on 16 vCPUs (AMD EPYC).", "PBEsol+U single point with band energies, 4 runs (16 atoms, 128 k-points, spin-polarised): from 13 s (bands at 17 k-points) to 38 s (bands at 47 k-points) on 16 vCPUs, summing to 87 s.", "PBEsol+U DFPT permittivity and Born charges with their ground state (16 atoms, 48 k-points, 96-point k-mesh for the density and further k-points of its own for the field's response, spin-polarised): 1.7 min on 16 vCPUs (AMD EPYC).", "phono3py and FourPhonon, phonon Boltzmann transport with three-phonon scattering and randomly sampled four-phonon processes, after a fit of force constants to given forces (8 atoms, 1,210 three-phonon q-points): 2.4 min on 16 vCPUs (Intel Xeon).", "Together these used 11 vCPU-hours."]}}